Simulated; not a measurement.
{"formula": "Sr3InCrO6", "space_group": "R-3c", "property": "relaxed structure and formation energy", "method": {"name": "r²SCAN+U (U = 1 eV on Cr)", "program": "dft", "known_error": "On oxides and halides with a U in our tests, it missed measured formation enthalpies by 0.03 eV per atom and volumes by 1% on average. Its competing phases and elements may have used any of our builds. Put on one zero, their energies agreed within 0.13 meV per atom in nine of ten, but about one magnetic run in fifty ended in another state."}, "notes": ["A learned potential took the relaxation's first steps, and DFT finished it. No distortion of lower symmetry was looked for, except any that an order of spins or orbitals brings, so the crystal may be unstable against one.", "The hull is built from a list of measured and predicted phases of these elements, in the same method. Most of those were relaxed by a learned potential and then loosely by DFT, which in a few left the potential's cell as it was.", "The energies of the metals with a U, and of O₂, F₂ and Cl₂, each have a shift that is fitted to measured formation enthalpies.", "Our list of phases has no other structure of this formula, so none was compared.", "In our tests on oxides, the gap in r²SCAN with a U missed measured ones by 0.5 eV on average, and was about as often too wide as too narrow.", "r²SCAN+U can choose the wrong magnetic order, or give one to a crystal that really has none."], "structure": {"cell": {"a": 9.693, "c": 11.171}, "sites": [["Sr", "18e", 0.366, 0, 0.25], ["In", "6a", 0, 0, 0.25], ["Cr", "6b", 0, 0, 0], ["O", "36f", 0.0206, 0.1728, 0.3886]], "relaxed_in": "r²SCAN+U (U = 1 eV on Cr)", "before_relaxation": {"source": "a calculated one from the Materials Cloud three-dimensional crystals database, as copied in the data set Massive Atomic Diversity", "space_group": "R-3c", "cell": {"a": 9.598, "c": 11.161}, "sites": [["Sr", "18e", 0.3661, 0, 0.25], ["In", "6a", 0, 0, 0.25], ["Cr", "6b", 0, 0, 0], ["O", "36f", 0.0203, 0.1734, 0.3899]]}}, "values": {"formation_energy_eV_per_atom": -2.733, "energy_above_hull_meV_per_atom": 0, "band_gap_eV": 2.64, "gap_is_direct": false, "least_direct_gap_eV": 2.79, "density_g_per_cm3": 5.76, "volume_Å3_per_atom": 13.77, "magnetic_order": "antiferromagnetic", "kind_of_order_is_decided_in_this_method": true, "net_moment_μB_per_formula_unit": 0.0, "dimensions_of_bonding": 3, "is_polar": false, "nearest_neighbours_Å": {"Cr–O": 2.02, "In–O": 2.22, "Sr–O": 2.51}, "neighbours": {"Sr": "8 O at 2.51 to 2.72 Å", "In": "6 O at 2.22 Å [distorted InO₆ trigonal prism]", "Cr": "6 O at 2.02 Å [CrO₆ octahedron, angles 86 to 94°]", "O": "1 Cr at 2.02 Å, 1 In at 2.22 Å (Cr–O–In 82°) and 4 Sr at 2.51 to 2.72 Å"}, "shortest_distances_of_other_pairs_Å": {"In–Cr": 2.79, "Sr–Cr": 3.22, "Sr–In": 3.55, "Sr–Sr": 3.6}, "lowest_mixture_of_other_formulas": [{"formula": "SrO", "space_group": "Fm-3m", "share_of_atoms": 0.364, "formation_energy_eV_per_atom": -3.05, "structure_is_from": "the Materials Project"}, {"formula": "SrCr2O4", "space_group": "Pmmn", "share_of_atoms": 0.318, "formation_energy_eV_per_atom": -2.66, "structure_is_from": "the Materials Project"}, {"formula": "SrIn2O4", "space_group": "Pnma", "share_of_atoms": 0.318, "formation_energy_eV_per_atom": -2.327, "structure_is_from": "the Materials Project"}], "energy_above_that_mixture_meV_per_atom": -38}, "notes_on_the_results": {"notes": ["Through its 8 O, Sr shares faces with 4 Sr and 2 Cr, edges with 4 Sr and 3 In, and corners with 4 Sr, 2 In and 2 Cr. Through its 6 O, In shares faces with 2 Cr, edges with 9 Sr, and corners with 6 Sr. Through its 6 O, Cr shares faces with 6 Sr and 2 In, and corners with 6 Sr.", "The formation energy is relative to fcc Sr (ferromagnetic in r²SCAN, unlike the real metal; the moments lower that metal by about 8 meV per Sr atom), tetragonal In, Cr's fitted energy and O₂'s fitted energy.", "Occupations of the d shells' natural orbitals, out of 1 for each spin, with U = 1 eV on Cr: Cr, majority 0.98 × 3, 0.32 × 2 and minority 0.25 × 2, 0.10 × 2, 0.09.", "The band gap is indirect, from the zone-boundary point k = (0, 1, 0.5) to Γ. The least direct gap lies at Γ. Here k is in the reciprocal axes of the conventional cell."]}, "run_times": {"relaxation_and_ground_state": ["The learned potential PET-OMat, first guess at the structure, which DFT may not use (22 atoms): 12 s on 4 vCPUs (AMD EPYC).", "r²SCAN+U single point, 4 runs (spin-polarised): from 12 s (22 atoms, 32 k-points, light settings) to 24 s (44 atoms, 16 k-points, light settings) on 4 vCPUs (AMD EPYC), summing to 63 s.", "r²SCAN+U single point, 5 runs (spin-polarised): from 11 s (22 atoms, 128 k-points) to 16 s (44 atoms, 16 k-points, light settings) on 16 vCPUs (AMD EPYC), summing to 70 s.", "r²SCAN+U relaxation (22 atoms, 32 k-points, spin-polarised, 5 steps): 10 s on 16 vCPUs (AMD EPYC).", "r²SCAN+U single point (22 atoms, 32 k-points, light settings): 9 s on 4 vCPUs (AMD EPYC).", "r²SCAN+U single point with band energies, 2 runs (22 atoms, 128 k-points, spin-polarised): 26 s (bands at 55 k-points) and 26 s (bands at 34 k-points) on 16 vCPUs (AMD EPYC).", "Together these used 41 vCPU-minutes."]}}